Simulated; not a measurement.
{"formula": "ScHfRhGa", "space_group": "P4mm", "property": "relaxed structure and formation energy", "method": {"name": "r²SCAN", "program": "dft", "known_error": "On alloys and other crystals with few anions or none in our tests, it missed measured formation enthalpies by 0.05 eV per atom and volumes by 1.5% on average. Its competing phases and elements may have used any of our builds. Put on one zero, their energies agreed within 0.13 meV per atom in nine of ten, but about one magnetic run in fifty ended in another state."}, "notes": ["The values with spin–orbit coupling rest on a further run, with no atom moved. All the others leave it out.", "The hull is built from a list of measured and predicted phases of these elements, in the same method. Most of those were relaxed by a learned potential and then loosely by DFT, which in a few left the potential's cell as it was.", "In our tests the cohesive energies of 22 transition metals missed by 0.4 eV per atom on average, and a compound carries its elements' errors in proportion.", "The states at the Fermi level are averaged over about 0.1 eV.", "The formation energy is relative to hcp Sc (ferromagnetic in r²SCAN, unlike the real metal; the moments lower that metal by about 40 meV per Sc atom), hcp Hf, fcc Rh and α-Ga.", "Our list of phases has no other structure of this formula, so none was compared."], "values": {"formation_energy_eV_per_atom": -0.751, "energy_above_hull_meV_per_atom": 88, "cohesive_energy_eV_per_atom": 5.42, "band_gap_eV": 0.0, "states_at_fermi_level_per_eV_per_atom": 0.49, "unenhanced_sommerfeld_coefficient_mJ_per_K2_per_mol_of_atoms": 1.15, "density_g_per_cm3": 9.26, "volume_Å3_per_atom": 17.77, "magnetic_order": "none", "formation_energy_with_spin_orbit_eV_per_atom": -0.752, "band_gap_with_spin_orbit_eV": 0.0, "states_at_fermi_level_with_spin_orbit_per_eV_per_atom": 0.49, "dimensions_of_bonding": 3, "is_polar": true, "nearest_neighbours_Å": {"Hf–Rh": 2.76, "Sc–Rh": 2.87, "Hf–Ga": 2.88}, "neighbours": {"Sc": "4 Rh at 2.87 Å, 4 Ga at 2.88 Å, 2 Hf at 3.11 and 3.34 Å and 4 Sc at 3.32 Å", "Hf": "4 Rh at 2.76 Å, 4 Ga at 2.88 Å, 2 Sc at 3.11 and 3.34 Å and 4 Hf at 3.32 Å", "Rh": "4 Hf at 2.76 Å, 4 Sc at 2.87 Å, 2 Ga at 3.12 and 3.33 Å and 4 Rh at 3.32 Å", "Ga": "4 Hf at 2.88 Å, 4 Sc at 2.88 Å, 2 Rh at 3.12 and 3.33 Å and 4 Ga at 3.32 Å"}, "lowest_mixture_of_other_formulas": [{"formula": "HfGa", "space_group": "I4_1/amd", "share_of_atoms": 0.5, "formation_energy_eV_per_atom": -0.604, "structure_is_by_analogy": true}, {"formula": "ScRh", "space_group": "Pm-3m", "share_of_atoms": 0.5, "formation_energy_eV_per_atom": -1.075, "structure_is_from": "the Materials Project"}], "energy_above_that_mixture_meV_per_atom": 88}, "structure": {"cell": {"a": 3.32, "c": 6.449}, "sites": [["Sc", "1a", 0, 0, 0], ["Hf", "1a", 0, 0, 0.4828], ["Rh", "1b", 0.5, 0.5, 0.2567], ["Ga", "1b", 0.5, 0.5, 0.741]], "relaxed_in": "r²SCAN", "before_relaxation": {"source": "a calculated one from the Alexandria database", "space_group": "P4mm", "cell": {"a": 3.323, "c": 6.525}, "sites": [["Sc", "1a", 0, 0, 0], ["Hf", "1a", 0, 0, 0.4819], ["Rh", "1b", 0.5, 0.5, 0.2537], ["Ga", "1b", 0.5, 0.5, 0.742]]}}, "notes_on_the_results": {"notes": ["DFT reaches this structure both by itself and after a learned potential has taken the relaxation's first steps. No distortion of lower symmetry was looked for, except any that an order of spins or orbitals brings, so the crystal may be unstable against one.", "The HfGa in the mixture lies 29 meV per atom below a measured form, which is in space group Pbcm (COD 1522450).", "No lower state came from starting with parallel or opposed spins."]}, "run_times": {"relaxation_and_ground_state": ["The learned potential PET-MAD, first guess at the structure, which DFT may not use (4 atoms): 16 s on 4 vCPUs (AMD EPYC).", "r²SCAN single point, 12 runs: from 8 s (4 atoms, 432 k-points, light settings) to 29 s (8 atoms, 256 k-points, spin-polarised, light settings) on 4 vCPUs (AMD EPYC), summing to 2.9 min.", "r²SCAN relaxation, 4 runs (4 atoms): from 10 s (192 k-points, 4 steps) to 45 s (576 k-points, spin-polarised, 8 steps) on 4 vCPUs (AMD EPYC), summing to 1.8 min.", "r²SCAN relaxation (4 atoms, 2,800 k-points, 5 steps): 20 s on 16 vCPUs (AMD EPYC).", "r²SCAN single point with band energies (4 atoms, 576 k-points, bands at 269 k-points): 19 s on 4 vCPUs (AMD EPYC).", "r²SCAN single point with density of states (4 atoms, 2,000 k-points): 21 s on 4 vCPUs (AMD EPYC).", "r²SCAN+SOC single point with density of states (4 atoms, 2,000 k-points): 13 s on 16 vCPUs (AMD EPYC).", "Together these used 31 vCPU-minutes."]}}